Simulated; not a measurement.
{"formula": "BiInF6", "space_group": "R-3", "property": "infrared spectrum", "method": {"name": "r²SCAN, from the harmonic vibrations at Γ and the Born charges", "program": "dft", "known_error": "In our tests of r²SCAN on 200 measured infrared and Raman lines of 41 crystals, half of the frequencies were within 1.6% and nine in ten within 7%, soft ones worst, but no intensity was compared with a measurement."}, "notes": ["By symmetry, the optical modes are 3Ag + 3Eg, seen in Raman spectra alone; and 4Au + 4Eu, seen in infrared spectra alone.", "Only a few kinds of bond are examined in naming a mode's motion, so it may also stretch others.", "The lines are at their harmonic, transverse frequencies. Stability away from Γ wasn't calculated. Intensities are areas, averaged over directions and for a mole of the formula as it's written. A relative one has the largest as 100, and is null where symmetry forbids the line. Brackets give the direction of the field that is absorbed. Only the main shares of the kinetic energy are given.", "The values leave out spin–orbit coupling.", "The remaining notes are on the crystal's structure and ground state.", "Without spin–orbit coupling, the gap in r²SCAN of a compound of Pb, Bi or Po can be far wider than the real one, as it is in PbTe and Bi₂Te₃.", "With spin–orbit coupling a gap in r²SCAN is usually too narrow, so it needn't be nearer the real one than the gap without."], "values": {"infrared_active_lines": 8, "strongest_line_cm-1": 401, "its_intensity_km_per_mol": 1170, "total_intensity_km_per_mol": 2784, "highest_polar_longitudinal_frequency_cm-1": 541, "lines": [{"frequency_cm-1": 88, "symmetry": "Eu (⊥ c)", "relative_intensity": 6, "raman_active": false, "kinetic_energy": "F 82%"}, {"frequency_cm-1": 96, "symmetry": "Au (∥ c)", "relative_intensity": 2, "raman_active": false, "kinetic_energy": "F 68%, Bi 26%"}, {"frequency_cm-1": 99, "symmetry": "Eg", "relative_intensity": null, "raman_active": true, "kinetic_energy": "F 100%"}, {"frequency_cm-1": 124, "symmetry": "Eu (⊥ c)", "relative_intensity": 8, "raman_active": false, "kinetic_energy": "F 48%, In 31%, Bi 21%"}, {"frequency_cm-1": 151, "symmetry": "Au (∥ c)", "relative_intensity": 17, "raman_active": false, "kinetic_energy": "F 77%, In 22%"}, {"frequency_cm-1": 193, "symmetry": "Ag", "relative_intensity": null, "raman_active": true, "kinetic_energy": "F 100%"}, {"frequency_cm-1": 215, "symmetry": "Ag", "relative_intensity": null, "raman_active": true, "kinetic_energy": "F 100%"}, {"frequency_cm-1": 230, "symmetry": "Au (∥ c)", "relative_intensity": 9, "raman_active": false, "kinetic_energy": "F 46%, In 29%, Bi 26%"}, {"frequency_cm-1": 235, "symmetry": "Eu (⊥ c)", "relative_intensity": 36, "raman_active": false, "kinetic_energy": "F 60%, In 24%, Bi 16%"}, {"frequency_cm-1": 241, "symmetry": "Eg", "relative_intensity": null, "raman_active": true, "kinetic_energy": "F 100%"}, {"frequency_cm-1": 401, "symmetry": "Eu (⊥ c)", "relative_intensity": 100, "raman_active": false, "kinetic_energy": "F 84%, In 16%", "motion": "stretches In–F"}, {"frequency_cm-1": 406, "symmetry": "Eg", "relative_intensity": null, "raman_active": true, "kinetic_energy": "F 100%", "motion": "stretches In–F"}, {"frequency_cm-1": 410, "symmetry": "Au (∥ c)", "relative_intensity": 60, "raman_active": false, "kinetic_energy": "F 83%, In 17%", "motion": "stretches In–F"}, {"frequency_cm-1": 553, "symmetry": "Ag", "relative_intensity": null, "raman_active": true, "kinetic_energy": "F 100%", "motion": "stretches In–F"}]}, "structure": {"cell": {"a": 5.523, "c": 15.387}, "sites": [["Bi", "3a", 0, 0, 0], ["In", "3b", 0, 0, 0.5], ["F", "18f", 0.0174, 0.3759, 0.2464]], "relaxed_in": "r²SCAN", "starting_structure": "a calculated one from the Alexandria database"}, "ground_state": {"method": "r²SCAN", "program": "dft", "energy_above_hull_meV_per_atom": 52, "magnetic_order": "none"}, "notes_on_the_results": {"notes": ["The Born charges, as means over directions and each element's atoms, are 4.15 for Bi, 3.52 for In and −1.28 for F. A line's dipole needn't follow from the mean Born charges, since their principal values run from −2.52 to −0.61 for F."]}, "run_times": {"this_property": ["r²SCAN DFPT Γ-point phonons, permittivity and Born charges with their ground state (8 atoms, 4×4×4 k-mesh, further k-points of its own for the field's response): 15 s on 16 vCPUs (AMD EPYC)."]}}